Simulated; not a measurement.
{"formula": "AuSb2S2", "space_group": "P2_1/m", "property": "band gap", "method": {"name": "HSE06, without phonons or spin–orbit coupling, but for the values that name the coupling", "program": "dft", "known_error": "In our tests HSE06 closed several narrow gaps, of up to 0.3 eV, and an optical one of 0.75 eV. A zero can also be false where the real crystal has a lower symmetry."}, "notes": ["The calculation keeps the crystal's symmetry, so it could miss a gap that needs orbitals or charges to order, or atoms to pair."], "structure": {"cell": {"a": 5.853, "b": 3.929, "c": 11.334, "beta": 88.09}, "sites": [["Au", "2e", 0.0506, 0.25, 0.0742], ["Sb", "2e", 0.6516, 0.25, 0.3732], ["Sb", "2e", 0.892, 0.25, 0.7755], ["S", "2e", 0.2615, 0.25, 0.4603], ["S", "2e", 0.472, 0.25, 0.7822]], "relaxed_in": "r²SCAN+rVV10", "starting_structure": "a calculated one from the Alexandria database"}, "values": {"band_gap_eV": 0.0, "band_gap_with_spin_orbit_eV": 0.0}, "ground_state": {"method": "r²SCAN+rVV10", "program": "dft", "energy_above_hull_meV_per_atom": 112, "band_gap_eV": 0.0, "band_gap_with_spin_orbit_eV": 0.0, "magnetic_order": "none"}, "notes_on_the_results": {"notes": ["When HSE06 is made self-consistent with spin–orbit coupling, there is still no gap."]}, "run_times": {"this_property": ["HSE06 single point with band energies (10 atoms, 72 k-points, bands at 9 k-points): 4.0 min on 16 vCPUs (AMD EPYC).", "r²SCAN+SOC single point with band energies (10 atoms, 96 k-points, with a search for the band edges over many further k-points): 30 s on 16 vCPUs (AMD EPYC).", "HSE06+SOC single point with band energies (10 atoms, 72 k-points, bands at 2 k-points): 28 min on 32 vCPUs (AMD EPYC).", "r²SCAN single point (10 atoms, 32 k-points): 10 s on 4 vCPUs (AMD EPYC).", "r²SCAN single point (10 atoms, 324 k-points): 11 s on 16 vCPUs (AMD EPYC).", "r²SCAN single point with band energies (10 atoms, 180 k-points, bands at 222 k-points): 18 s on 16 vCPUs (AMD EPYC).", "Together these used 16 vCPU-hours."]}}